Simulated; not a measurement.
{"formula": "Mo2RhPt5", "space_group": "Amm2", "property": "electric field gradients and quadrupole couplings", "method": {"name": "r²SCAN", "program": "dft", "known_error": "These runs use's own PAW data, which differ from the ground state's."}, "notes": ["The gradients are for atoms at rest. Vzz is the tensor's principal value of largest size. A coupling is the size of eQVzz/h, for the isotope's tabulated quadrupole moment Q (Stone, IAEA, INDC(NDS)-0833, 2021). A site's number counts its element's sites in the structure's order.", "Spin–orbit coupling is left out, which can move the gradients at and beside Pt. In our tests it moved some heavy elements' by next to nothing, and Bi's in Bi₂Se₃ by over half."], "caution": "Some of these results are doubtful; see the notes after them.", "structure": {"cell": {"a": 4.578, "b": 5.49, "c": 9.581}, "sites": [["Mo", "2a", 0, 0, 0], ["Mo", "2b", 0.5, 0, 0.3366], ["Rh", "2a", 0, 0, 0.4949], ["Pt", "2b", 0.5, 0, 0.8393], ["Pt", "4d", 0, 0.2435, 0.2527], ["Pt", "4e", 0.5, 0.245, 0.0828]], "relaxed_in": "r²SCAN", "starting_structure": "a calculated one from the Open Quantum Materials Database"}, "values": {"sites": {"Mo1": {"Vzz_1e21_V_per_m2": -4.82, "asymmetry": 0.18, "isotope": "95Mo", "quadrupole_coupling_size_MHz": 2.56, "highest_NQR_line_MHz": 0.764}, "Mo2": {"Vzz_1e21_V_per_m2": -5.66, "asymmetry": 0.17, "isotope": "95Mo", "quadrupole_coupling_size_MHz": 3.01, "highest_NQR_line_MHz": 0.899}, "Rh": {"Vzz_1e21_V_per_m2": 2.44, "asymmetry": 0.74}, "Pt1": {"Vzz_1e21_V_per_m2": 2.22, "asymmetry": 0.8, "Vzz_axis": "along b (towards a neighbouring Mo)"}, "Pt2": {"Vzz_1e21_V_per_m2": 2.08, "asymmetry": 0.14, "Vzz_axis": "at 47° to its shortest bond (to Pt)"}, "Pt3": {"Vzz_1e21_V_per_m2": 3.17, "asymmetry": 0.78, "Vzz_axis": "at 44° to its shortest bond (to Pt)"}}}, "ground_state": {"method": "r²SCAN", "program": "dft", "energy_above_hull_meV_per_atom": 69, "magnetic_order": "none"}, "notes_on_the_results": {"notes": ["By Löwdin's projections in the DFT code, Pt1's d orbitals hold 8.89 electrons, and dxy + dx²−y² − (dxz + dyz)/2 − dz² is +0.02, with z along the axis of Vzz; Pt2's d orbitals hold 8.88 electrons, and dxy + dx²−y² − (dxz + dyz)/2 − dz² is +0.03, with z along the axis of Vzz; Pt3's d orbitals hold 8.88 electrons, and dxy + dx²−y² − (dxz + dyz)/2 − dz² is +0.03, with z along the axis of Vzz. These counts move charge from anions to cations, so they compare only between sites with like neighbours, and to about 0.03 electron. A positive imbalance makes Vzz more positive, but uneven p orbitals, which aren't counted, often outweigh it.", "The gradient at Pt1, Pt2 and Pt3 is what is left of large parts that cancel.", "At Mo1, Mo2 and Rh, a coarser mesh of k-points may change the gradient by up to a quarter, or by 0.04 × 10²¹ V/m² where it is small.", "We haven't compared a gradient at Pt1, Pt2 and Pt3 with measurement, so the known error doesn't cover it."]}, "run_times": {"this_property": ["r²SCAN single point with electric field gradients (8 atoms, 3,240 k-points): 92 s on 4 vCPUs (Intel Xeon).", "r²SCAN single point with electric field gradients on a coarser k-mesh as a check (8 atoms, 1,536 k-points): 70 s on 4 vCPUs (Intel Xeon).", "r²SCAN single point (8 atoms, 768 k-points): 62 s on 4 vCPUs (AMD EPYC).", "Together these used 15 vCPU-minutes."]}}